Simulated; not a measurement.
{"formula": "Ti2SnO6", "space_group": "P-31m", "property": "point defect", "of": {"defect": "interstitial H"}, "method": {"name": "HSE06 supercell at one k-point, with the atoms held where r²SCAN left them after a search in PBEsol, and corrected for its size", "program": "VASP 6.6.1, with our DFT code for the band gap and the permittivities, and pydefect 0.10.1 for the correction", "known_error": "Hydrogen's levels were 0.09 eV from measured ones on average in eight semiconductors, though in wide gaps it came out deep where a shallow state is also seen."}, "notes": ["Charges from +1 to −1 were calculated, in a supercell of 72 atoms whose images lie 10.0 Å apart. There, at one mean-value k-point, away from Γ, VASP relaxed nine defect structures with PBEsol, and then, with r²SCAN, the best at each charge that the defect held. A relaxation stops, often at its first step in the second functional, once it is predicted to gain under 4 meV more in the first or 8 meV in the second, and that gain is counted. One that runs out of steps may have up to 50 meV left. The size correction (after Kumagai and Oba) uses a static permittivity of 18 to 58 by axis.", "Only its likeliest places were calculated, so a lower one may have been missed. Only the nearest neighbours are listed, so longer bonds may be left out.", "A shallow level's depth isn't the hybrid's own, since the model takes its mass and permittivity from the study in r²SCAN. In such a compound of Ti, HSE06's gap may be too wide as well as too narrow, and the levels' depths err with it.", "The remaining notes are on the crystal's structure and ground state.", "The gap in r²SCAN is typically 20 to 30% too narrow, by our tests."], "caution": "Some of these results are doubtful; see the notes after them.", "structure": {"cell": {"a": 5.012, "c": 4.449}, "sites": [["Ti", "2c", "1/3", "2/3", 0], ["Sn", "1b", 0, 0, 0.5], ["O", "6k", 0.3435, 0, 0.2356]], "relaxed_in": "r²SCAN", "starting_structure": "a calculated one from the Alexandria database"}, "values": {"host_band_gap_eV": 3.47, "stable_charges": [1, 0], "transition_levels": [{"charges": "+1/0", "above_valence_band_eV": 3.47, "below_conduction_band_eV": 0.0, "kind": "shallow donor"}]}, "ground_state": {"method": "r²SCAN", "program": "our DFT code", "energy_above_hull_meV_per_atom": 45, "magnetic_order": "none"}, "notes_on_the_results": {"notes": ["VASP then ran HSE06 on two of the defect's structures and on the perfect cell, with the atoms held. Those are the states that were stable in r²SCAN or might become so, and the hybrid hasn't tested any other charge. The valence-band top is the perfect cell's highest level, moved by r²SCAN's step from its k-point to the true top, and the gap of 3.5 eV is HSE06's by our DFT code. These values leave out spin–orbit coupling, which hardly changes the ground state's gap.", "As the Fermi level rises through the gap, the defect's charge goes from +1 to 0. (+1/0) is shallow: no deeper state of its electron was found, and a hydrogen-like model with a calculated band mass of 0.87 free-electron masses binds it by under 0.01 eV. No negative state was found to be stable in the gap.", "Counting from the valence-band top, the study from r²SCAN's energies, in the same gap, has (+1/0) shallow, under 0.01 eV from the conduction-band bottom by a hydrogen-like model.", "At a charge of +1, it has 1 O at 1.08 Å.", "In HSE06 some of the charge is in a band at a charge of 0, so that state is left out.", "These further numbers aren't settled. A state at a charge of 0 isn't counted, since some of the charge is in a band. If it is counted, then by HSE06's own states, at +1 and 0, (+1/0) lies 0.20 eV inside the conduction band. The energy of so spread an electron depends on the cell. At its one k-point, the perfect crystal's lowest empty level lies 0.38 eV above the conduction-band bottom, and the electron gains up to 0.17 eV by exchange with itself."]}, "run_times": {"this_property": ["Our DFT code, r²SCAN single point (9 atoms, 5×5×5 k-mesh): 5 s on 4 vCPUs (Intel Xeon 6975P-C).", "Our DFT code, HSE06 single point with band energies (9 atoms, 5×5×5 k-mesh, bands at 5 k-points): 22 s on 16 vCPUs (AMD EPYC).", "Our DFT code, r²SCAN single point with band energies (9 atoms, 252 k-points, bands at 4 k-points): 5 s on 4 vCPUs (Intel Xeon 6975P-C).", "Our DFT code, r²SCAN DFPT Γ-point phonons, permittivity and Born charges with their ground state (9 atoms, 150 k-points, further k-points of its own for the field's response): 42 s on 4 vCPUs (Intel Xeon 6975P-C).", "pydefect, finite-size charge corrections, 11 runs: 2 to 3 s each on 4 vCPUs, summing to 24 s.", "Its runs, timed or not, include those on the perfect crystal, and the semilocal search for the defect's structures."]}}